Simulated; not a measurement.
{"formula": "NaFe2(HPO4)(PO4)", "space_group": "P-1", "property": "band gap and magnetic moments under pressure", "method": {"name": "r²SCAN+U (U = 2.5 eV on Fe), from cells of slightly less and more volume with the shape and atoms relaxed, at 0 K", "program": "dft", "known_error": "In our tests of r²SCAN on nine mostly stiff crystals without moments, the gap's dE/d ln V was on average 1.0 eV from the measured one and its dE/dP 7 meV per GPa, though a soft crystal's error per GPa can be many times that, and those tests say nothing of a magnet's slopes."}, "notes": ["The remaining notes are on the crystal's structure and ground state.", "In our tests on oxides, the gap in r²SCAN with a U missed measured ones by 0.5 eV on average, and was about as often too wide as too narrow.", "r²SCAN+U can choose the wrong magnetic order, or give one to a crystal that really has none."], "caution": "Some of these results are doubtful; see the notes after them.", "values": {"gap_slope_with_pressure_meV_per_GPa": null, "gap_slope_with_log_volume_eV": null, "least_direct_gap_slope_with_log_volume_eV": null, "log_moment_slope_with_log_volume": null, "hydrostatic_bulk_modulus_GPa": null}, "structure": {"cell": {"a": 5.192, "b": 8.501, "c": 8.866, "alpha": 94.53, "beta": 100.69, "gamma": 105.28}, "sites": [["Na", "2i", 0.0745, 0.313, 0.3133], ["Fe", "2i", 0.1839, 0.8804, 0.0931], ["Fe", "2i", 0.2779, 0.396, 0.7271], ["H", "2i", 0.4256, 0.9383, 0.624], ["P", "2i", 0.3517, 0.7473, 0.4263], ["P", "2i", 0.3781, 0.2571, 0.063], ["O", "2i", 0.1001, 0.6005, 0.365], ["O", "2i", 0.2069, 0.2587, 0.899], ["O", "2i", 0.1895, 0.1185, 0.1289], ["O", "2i", 0.3034, 0.8238, 0.584], ["O", "2i", 0.348, 0.7736, 0.9469], ["O", "2i", 0.38, 0.8792, 0.3171], ["O", "2i", 0.3893, 0.3085, 0.5396], ["O", "2i", 0.4167, 0.4178, 0.166]], "relaxed_in": "r²SCAN+U (U = 2.5 eV on Fe)", "starting_structure": "a calculated one from the Materials Project"}, "ground_state": {"method": "r²SCAN+U", "program": "dft", "energy_above_hull_meV_per_atom": 22, "band_gap_eV": 3.02, "magnetic_order": "ferrimagnetic"}, "notes_on_the_results": {"notes": ["Under pressure the cell's shape doesn't follow smoothly, so the numbers that follow may be far off, and don't count as results. With 2% less and more volume (steps of 0.02 in ln V), and the shape and atoms relaxed, in the same magnetic order, the pressure changes by +0.79 and −0.64 GPa, which is a bulk modulus of 35.7 GPa. Each 1% of volume changes a by 0.20%, b by 0.37% and c by 0.41%, and the angles too. The r²SCAN+U gap changes by +12 meV when squeezed and by −9 meV when stretched, so dE/d ln V is −0.53 eV and dE/dP is 14.9 meV per GPa. The least direct gap changes by +9 meV when squeezed and by −13 meV when stretched, so its dE/d ln V is −0.54 eV and its dE/dP is 15.2 meV per GPa. The integral of the spin density's size, which is 0.57 μB per atom, changes by −0.02% when squeezed and by +0.02% when stretched, so d ln m/d ln V is 0.01.", "The remaining notes are on the crystal's structure and ground state.", "Its opposed Fe moments are equal, as in an antiferromagnet, and it counts as ferrimagnetic only because no symmetry relates their sites."]}, "run_times": {"this_property": ["r²SCAN+U relaxation in a fixed cell, 11 runs (28 atoms, 112 k-points, spin-polarised): from 1.8 min (4 steps) to 3.8 min (7 steps) on 16 vCPUs (AMD EPYC), summing to 29 min.", "r²SCAN+U single point with band energies, 3 runs (28 atoms, 112 k-points, bands at 69 k-points, spin-polarised): 49 to 58 s each on 16 vCPUs (AMD EPYC), summing to 2.6 min.", "Together these used 8.5 vCPU-hours."]}}